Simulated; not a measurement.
{"formula": "NpFe4Al8", "space_group": "I4/mmm", "property": "optical response and colour of a metal", "method": {"name": "r²SCAN", "program": "dft", "known_error": "In our tests on 21 metals, its reflectance near 633 nm missed the measured one by 4 percentage points in the median, but by 19 to 28 in copper, TiN and AuAl₂, and in an earlier test by 38 in VN."}, "notes": ["The spectrum is that of independent particles, without local fields or spin–orbit coupling. The free electrons' damping isn't calculated, but taken as 0.1 eV. The transitions between bands are smeared by 0.1 eV, and their lifetimes, which would smooth peaks and dips, are left out.", "A reflectance is a flat surface's at normal incidence, and the colour is that of its mirror reflection in daylight. They and ε are means over polarisations. The film is free-standing and has that mean ε, and the sunlight is AM1.5G. The sphere is far smaller than the wavelength, and a value for a range is a mean over photon energy.", "The lowest plasmon is taken as the first energy at which ε₁ rises through zero with an ε₂ under 2, or under 5 if that zero is sharp. The strongest peak of energy loss can lie far higher. Over 8 eV ε₁ often grazes zero, so the plasmon can be many eV wide, and another zero could have counted. Its energy hasn't been tested against measurement.", "The remaining notes are on the crystal's structure and ground state.", "A partly filled 5f shell has several states in r²SCAN, and a calculation can end in one that is up to 0.1 eV per atom above the lowest, with another gap and another ranking of the magnetic orders. In our tests, r²SCAN's volumes for metals with moments on uranium, plutonium or americium ran from 6% too small to 15% too large.", "The ground state's moments on neptunium are the spins alone, without the orbital moments that spin–orbit coupling brings. The real moments on neptunium, and their order, may be quite different, and in many such metals they vanish.", "DFT can miss strong correlation in the 5f bands of neptunium, so the real states at the Fermi level may be quite different.", "r²SCAN can give a metal moments that are too large, or that the real one lacks, and can choose the wrong order."], "caution": "Some of these results are doubtful; see the notes after them.", "structure": {"cell": {"a": 8.779, "c": 4.956}, "sites": [["Np", "2a", 0, 0, 0], ["Fe", "8f", 0.25, 0.25, 0.25], ["Al", "8i", 0.3436, 0, 0], ["Al", "8j", 0.2806, 0.5, 0]], "relaxed_in": "r²SCAN", "starting_structure": "a calculated one from the Materials Project"}, "values": {"unscreened_plasma_energy_of_free_electrons_eV": 2.45, "polarisation_of_plasmon_and_onset": "none, as they are those of the mean ε", "lowest_plasmon_eV": 17.2, "interband_onset_eV": null, "reflectance_percent": {"450 nm": 51, "550 nm": 53, "633 nm": 55, "650 nm": 55}, "permittivity_at_633_nm": {"ε1": 2.5, "ε2": 24}, "interband_ε2": {"0.5 eV": 51, "0.75 eV": 45, "1 eV": 35, "1.25 eV": 33, "1.5 eV": 31, "2 eV": 24, "3 eV": 16, "5 eV": 12}, "colour_CIELAB": {"L*": 78, "a*": 1, "b*": 3, "C*": 3}, "sunlight_absorbed_by_an_opaque_piece_percent": 44, "daylight_through_a_10_nm_film_percent": 21, "width_of_hyperbolic_range_eV": 0.0, "absorption_of_a_small_sphere_in_water_um2_per_um3": {"400 to 700 nm": 13, "700 to 1350 nm": 4.1}, "mean_interband_ε2_from_800_to_2500_nm": 38}, "ground_state": {"method": "r²SCAN", "program": "dft", "energy_above_hull_meV_per_atom": 0, "magnetic_order": "ferrimagnetic", "kind_of_order_is_decided_in_this_method": false}, "notes_on_the_results": {"notes": ["The free electrons' plasma energy is 2.45 eV (2.5 across c and 2.4 along c). The mean ε₁ first rises through zero at 0.43 eV, but with an ε₂ of 63 that is too damped to count as a plasmon. The lowest zero that is sharp, or has little loss, is the plasmon at 17.20 eV.", "The mean ε₂ of the transitions between bands is already over 1 at 0.3 eV, the lowest energy that is looked at, so no onset is given. A clear window, in which it stays under 1 just above the plasmon, is looked for only where the plasmon lies under 5 eV.", "At 633 nm, by axis, ε is 0.21 + 25i across c and 6.9 + 23i along c. Depending on the polarisation, the reflectance runs from 52 to 58%, a contrast of 6 points.", "The absorption of a small sphere of it in water has no strong, clear peak between 0.5 and 5 eV, but rises to 42 μm² per μm³ by 5 eV. The sphere's plasmon needs ε₁ near −3.5 and a small ε₂.", "From 1.75 eV to 3.16 eV, ε₁ is negative for one polarisation and positive for another, and that is the widest of several such stretches. But to count as hyperbolic it has to be larger in size than ε₂ in both, and no such range is 0.05 eV wide. Within that stretch it comes nearest at 2.72 eV, where ε is −0.50 + 16i across c and 2.6 + 19i along c.", "These are the figures of the magnetic order that is given, and can change much with that order. The plasma energy and colour can be far off if the moments are false. Correlation, which makes the electrons of a narrow f band heavier, is left out, so the real plasma energies are probably lower. Its magnetic order, with its orbitals, has less symmetry than the structure, and so adds to any difference between polarisations. Domains, or warmth, would average that part out. r²SCAN misplaces the f levels of Np, so the transitions from or to them are unreliable.", "The remaining notes are on the crystal's structure and ground state.", "The magnetic order is undecided, since most of the net moment is that of Np spins, alone or in chains or layers, on which the other spins' couplings largely cancel, and no order was obtained that differs only in that these alternate.", "In its magnetic order, a distortion strains the crystal by up to 0.6% and shifts atoms by up to 0.01 Å, which is averaged out in the structure that is given."]}, "run_times": {"this_property": ["r²SCAN single point with independent-particle optics (13 atoms, 500 k-points, 91 empty bands, spin-polarised): 18 min on 16 vCPUs (AMD EPYC)."]}}